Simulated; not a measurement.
{"formula": "Ba2YWO6", "space_group": "C2/m", "property": "surface energy and band edges", "of": {"face": "(0 1 0)", "terminations": ["O, with 2 Ba at 0.10 Å beneath it as cut", "YWO4, with O at 2.02 Å beneath it as cut"]}, "method": {"name": "r²SCAN+U (U = 3 eV on W) on a slab", "program": "dft", "known_error": "Magnets with a gap are untested, and on ten faces of other crystals ionisation energies were on average 0.8 eV too low in r²SCAN and 0.4 eV off in HSE06, and up to 1.7 and 1.1 too low. No slab in those tests had a U."}, "notes": ["The slab was started in the crystal's magnetic order, and no other was tried at the face.", "The band edges are the crystal's own, and leave out the face's states in the gap, which either side may hold.", "The moments are sizes, for each element's outermost atoms, however deep those lie. Each is within a sphere whose radius is about 0.4 of its atom's shortest bond, so a change in that bond at the face changes the value by that alone.", "The cut breaks 22.8 Ba–O (2.85 to 3.12 Å), 2.8 W–O (2.02 Å) and 2.8 Y–O (2.23 Å) bonds per nm², for the two new faces together.", "The slab's two sides differ, so its energy and stress are their means, and any pair of numbers is in the order of the terminations.", "The slab is bare and stoichiometric. A learned potential (PET-OMat) chose its cut and starting positions, from which r²SCAN+U relaxed it, with its middle held. A reconstruction may have been missed.", "The values leave out spin–orbit coupling.", "The remaining notes are on the crystal's structure and ground state.", "The gap in r²SCAN+U may be too narrow, but a U on Mo or W can also open a gap in a crystal that is really a metal.", "The magnetic orders were compared without spin–orbit coupling, which is strong on W, and can change which is lowest.", "r²SCAN+U can choose the wrong magnetic order, or give one to a crystal that really has none.", "A U can give moments to a compound with one d electron that really has none, as it does the metal SrVO₃, and VO₂, whose ions really pair."], "caution": "Some of these results are doubtful; see the notes after them.", "structure": {"cell": {"a": 8.467, "b": 8.5, "c": 5.923, "beta": 135.49}, "sites": [["Ba", "4g", 0, 0.2512, 0], ["Y", "2c", 0, 0, 0.5], ["W", "2d", 0, 0.5, 0.5], ["O", "4h", 0, 0.2623, 0.5], ["O", "4i", 0.2496, 0, 0.04], ["O", "4i", 0.2832, 0, 0.5416]], "relaxed_in": "r²SCAN+U (U = 3 eV on W)", "starting_structure": "a calculated one from the Alexandria database", "slab": {"atoms": 60, "thickness_A": 25.5, "surface_cell": {"a": 5.94, "b": 5.92, "gamma": 91.1}}}, "values": {"mean_surface_energy_J_per_m2": 1.07, "ionisation_energy_eV": [1.9, 3.34], "electron_affinity_eV": [0.88, 2.32], "filled_surface_states_above_valence_top_eV": 0.37, "mean_tensile_surface_stress_averaged_over_directions_N_per_m": 0.6, "outer_atoms_move_out_from_slab_middle_A": [{"O": -0.04}, {"O": {"least": -0.23, "greatest": 0.1}, "Y": -0.01, "W": -0.19}], "moment_within_spheres_of_topmost_atoms_μB": [{"W": 0.41}, {"W": 0.4}], "their_moment_within_spheres_in_the_crystal_μB": [{"W": 0.42}, {"W": 0.42}]}, "ground_state": {"method": "r²SCAN+U", "program": "dft", "energy_above_hull_meV_per_atom": 0, "magnetic_order": "antiferromagnetic"}, "notes_on_the_results": {"notes": ["Those differ slightly, which adds to the error of any difference between the runs, and can by itself fail a check.", "A calculation of the band edges in HSE06 failed, since the slab's spins changed in one of its runs.", "In the slab's middle, the orbitals that have a U started from the crystal's own filling. Near its faces they went on from a thinner slab's, which had started from that too. The free atoms were slightly shaken. Some or all of the outer W ions ended in another filling than the crystal's. The outer ions' other fillings weren't searched, and one may lie lower.", "The remaining notes are on the crystal's structure and ground state.", "The lowest calculated mixture of competing phases rests on the fitted energy of W, with which that metal's compounds are usually off by 0.1 eV for each of its atoms, and seldom by over 0.3. Alloys and other metal-rich compounds of W are left out in r²SCAN+U, and one of them might lower the mixture."]}, "run_times": {"this_property": ["The learned potential PET-OMat, first guess at the structure, which DFT may not use (20 atoms): 10 s on 4 vCPUs (AMD EPYC).", "The learned potential PET-OMat, screening and relaxations of candidate slabs, 4 runs: from 83 s (at most 96 atoms, 1 face) to 10 min (at most 200 atoms, 3 faces) on 16 vCPUs (AMD EPYC), summing to 18 min.", "r²SCAN+U single point, 14 runs (spin-polarised): from 7 s (20 atoms, 40 k-points) to 5.4 min (60 atoms, 15 k-points, cell with vacuum) on 16 vCPUs, summing to 27 min.", "r²SCAN+U single point (100 atoms, 60 k-points, spin-polarised, cell with vacuum): 48 min on 32 vCPUs (Intel Xeon).", "r²SCAN+U relaxation in a fixed cell, 10 runs (spin-polarised): from 38 s (20 atoms, 48 k-points, 5 steps) to 29 min (100 atoms, 12 k-points, cell with vacuum, 9 steps) on 16 vCPUs, summing to 53 min.", "r²SCAN+U single point with band energies, 3 runs (spin-polarised): from 13 s (20 atoms, 24 k-points, bands at 1 k-point) to 14 min (100 atoms, 15 k-points, bands at 22 k-points, cell with vacuum) on 16 vCPUs (Intel Xeon), summing to 21 min.", "HSE06 single point with band energies, 2 runs (20 atoms, 24 k-points, bands at 3 k-points, spin-polarised): 72 to 93 s each on 16 vCPUs (Intel Xeon).", "PBEsol+U single point, 2 runs (20 atoms, 8 k-points, spin-polarised): 11 to 12 s each on 4 vCPUs (AMD EPYC).", "PBEsol+U search for the lowest filling of the orbitals (20 atoms, 8 k-points, spin-polarised, light settings): 83 s on 4 vCPUs (AMD EPYC).", "HSE06 single point (40 atoms, 9 k-points, spin-polarised, cell with vacuum): 2.0 h on 16 vCPUs (Intel Xeon).", "r²SCAN+U single point, with its SCF unconverged, 2 runs (100 atoms, 8 k-points, spin-polarised, cell with vacuum): 68 to 77 min each on 16 vCPUs (Intel Xeon).", "r²SCAN+U single point, out of memory (100 atoms, 8 k-points, spin-polarised, cell with vacuum): 10 s on 32 vCPUs (Intel Xeon).", "r²SCAN+U single point (100 atoms, 8 k-points, spin-polarised, cell with vacuum): 57 min on 16 vCPUs (Intel Xeon).", "Together these used 144 vCPU-hours.", "These runs were for 5 cuts of its faces together."]}}